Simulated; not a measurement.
{"formula": "Cs4HCl2F", "space_group": "P2/m", "property": "spin–orbit splittings at the band edges", "method": {"name": "r²SCAN with spin–orbit coupling", "program": "dft", "known_error": "In our tests on 11 semiconductors with no atom heavier than tellurium, r²SCAN's split-off energies were typically 5% under the measured ones (in Carrier and Wei, arXiv:cond-mat/0403409), while its gaps are usually too narrow, and its spin splittings have had only one test against measurement (Sakano et al., arXiv:1205.3005)."}, "notes": ["The bands, and so the gap, were made self-consistent with spin–orbit coupling, with no atom moved.", "The crystal has an inversion, which with time reversal keeps every level twofold, so no band's spins are split.", "Coordinates of k are in the reciprocal axes of the conventional cell.", "The remaining notes are on the crystal's structure and ground state.", "The gap in r²SCAN+rVV10 is typically 20 to 30% too narrow, by our tests."], "structure": {"cell": {"a": 7.907, "b": 4.56, "c": 8.045, "beta": 109.05}, "sites": [["Cs", "2m", 0.2688, 0, 0.7865], ["Cs", "2n", 0.2466, 0.5, 0.2152], ["H", "1a", 0, 0, 0], ["Cl", "1f", 0, 0.5, 0.5], ["Cl", "1g", 0.5, 0, 0.5], ["F", "1e", 0.5, 0.5, 0]], "relaxed_in": "r²SCAN+rVV10", "starting_structure": "a calculated one from the Alexandria database"}, "values": {"r²SCAN_gap_without_the_coupling_eV": 3.77, "r²SCAN_gap_with_the_coupling_eV": 3.77, "valence_top_at": "zone-boundary point k = (0.5, 0.5, 0)", "conduction_bottom_at": "zone-boundary point k = (0, 0, 0.5)", "valence_spin_splitting_meV": 0, "valence_spin_splitting_coefficient_α_eV_Å": 0, "conduction_spin_splitting_meV": 0, "conduction_spin_splitting_coefficient_α_eV_Å": 0}, "ground_state": {"method": "r²SCAN+rVV10", "program": "dft", "energy_above_hull_meV_per_atom": 39, "magnetic_order": "none"}, "notes_on_the_results": {"notes": ["Without the coupling, neither edge is a threefold level that lies clear of the other bands, so no split-off energy is given."]}, "run_times": {"this_property": ["r²SCAN single point, 2 runs (8 atoms): 7 s (32 k-points) and 16 s (128 k-points) on 4 vCPUs (Intel Xeon).", "r²SCAN single point with band energies, 2 runs (8 atoms, 32 k-points): 17 s (bands at 96 k-points) and 18 s (bands at 49 k-points) on 4 vCPUs (Intel Xeon).", "r²SCAN+SOC single point with band energies (8 atoms, 32 k-points, with a search for the band edges over many further k-points): 6 s on 16 vCPUs (AMD EPYC).", "Together these used 5.5 vCPU-minutes."]}}